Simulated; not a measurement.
{"formula": "B", "space_group": "Pnnm", "property": "large polarons", "method": {"name": "r²SCAN, by Fröhlich's model and Feynman's solution of it, from the band masses, the Born charges and the vibrations at Γ", "program": "dft", "known_error": "In our tests on six simple semiconductors and halides, the electrons' coupling lay within 20% of the value that follows from measurements in five (listed by Devreese, arXiv:cond-mat/0004497) and was half of it in CuCl (whose measured phonon we took from memory), and holes, edges of d or f bands and compounds of Pb, Bi or Po weren't tested."}, "notes": ["Masses are in electron masses, at the polar phonons' energy from each band edge, and α is the Fröhlich coupling. The model leaves out short-range forces, which can trap a carrier whatever its α.", "Here k is in the reciprocal vectors of the cell that is given.", "The remaining notes are on the crystal's structure and ground state.", "A real form can lie above another if it is made at high pressure or temperature. DFT can also misrank two forms, as r²SCAN puts rutile above anatase, and hcp Co above bcc.", "The gap in r²SCAN is typically 20 to 30% too narrow, by our tests."], "caution": "The crystal's structure or ground state is in some doubt; see the notes after the results.", "structure": {"cell": {"a": 5.031, "b": 5.6, "c": 6.935}, "sites": [["B", "4g", 0.1479, 0.2292, 0], ["B", "4g", 0.3302, 0.9807, 0], ["B", "4g", 0.3357, 0.4924, 0], ["B", "8h", 0.1531, 0.4072, 0.2081], ["B", "8h", 0.1606, 0.7192, 0.1253]], "relaxed_in": "r²SCAN", "starting_structure": "a calculated one from the Materials Project"}, "values": {"electron_frohlich_coupling": 0.147, "electron_polaron_binding_meV": 7.7, "electron_polaron_mass_m_e": 0.52, "hole_frohlich_coupling": 0.156, "hole_polaron_binding_meV": 8.1, "hole_polaron_mass_m_e": 0.56, "mean_longitudinal_polar_phonon_meV": 52}, "ground_state": {"method": "r²SCAN", "program": "dft", "energy_above_hull_meV_per_atom": 29, "magnetic_order": "none"}, "notes_on_the_results": {"notes": ["ε∞ is 11.20 and ε₀ is 13.5, and 1/ε∞ − 1/ε₀, as a mean over directions, is 0.0128. The longitudinal polar modes that screen most lie between 40 and 98 meV.", "Electrons, at a point near k = (0.17, 0.37, 0.5): the conductivity mass is 0.50, and α uses ⟨√m⟩² = 0.59. Summed over the polar modes, α is 0.15, and with a mean phonon of 52 meV the length √(ħ/2mω) is 11.1 Å. The polaron is bound by 7.7 meV, and its mass is 0.52. With the band's anisotropy, the coupling is taken to add to the polaron's mass as α = 0.21 would in a round band. By direction and band, the masses run from about 0.25 to 1.2 or more, so one mass stands for them only roughly.", "Holes, at a point near k = (0, 0.16, 0.36): the conductivity mass is 0.55, and α uses ⟨√m⟩² = 0.61. Summed over the polar modes, α is 0.16, and with a mean phonon of 52 meV the length √(ħ/2mω) is 11.0 Å. The polaron is bound by 8.1 meV, and its mass is 0.56. With the band's anisotropy, the coupling is taken to add to the polaron's mass as α = 0.19 would in a round band. By direction and band, the masses run from about 0.32 to 1.2 or more, so one mass stands for them only roughly. Another valley, 0.09 eV further from the gap, is left out.", "The remaining notes are on the crystal's structure and ground state.", "Another structure of this formula, a measured one (COD 9017847) in space group R-3m, lies 29 meV per atom below the crystal."]}, "run_times": {"this_property": ["r²SCAN DFPT Γ-point phonons, permittivity and Born charges with their ground state (28 atoms, 72 k-points, 288-point k-mesh for the field's response in a reduced basis): 1.9 min on 16 vCPUs (AMD EPYC).", "r²SCAN single point with band energies, 2 runs (28 atoms, 48 k-points): 5 s (bands at 197 k-points) and 5 s (bands at 204 k-points) on 16 vCPUs (AMD EPYC).", "r²SCAN single point with band energies, 5 runs (28 atoms, 48 k-points): from 3 s (bands at 4 k-points) to 6 s (bands at 1 k-point) on 4 vCPUs, summing to 23 s.", "Together these used 35 vCPU-minutes."]}}